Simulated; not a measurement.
{"formula": "Mg8IrAu2", "space_group": "C2/m", "property": "relaxed structure and formation energy", "method": {"name": "r²SCAN", "program": "dft", "known_error": "On alloys and other crystals with few anions or none in our tests, it missed measured formation enthalpies by 0.05 eV per atom and volumes by 1.5% on average. Its competing phases and elements may have used any of our builds. Put on one zero, their energies agreed within 0.13 meV per atom in nine of ten, but about one magnetic run in fifty ended in another state."}, "notes": ["A learned potential took the relaxation's first steps, and DFT finished it. No distortion of lower symmetry was looked for, except any that an order of spins or orbitals brings, so the crystal may be unstable against one.", "The values with spin–orbit coupling rest on a further run, with no atom moved. All the others leave it out.", "The hull is built from a list of measured and predicted phases of these elements, in the same method. Most of those were relaxed by a learned potential and then loosely by DFT, which in a few left the potential's cell as it was.", "In our tests the cohesive energies of 22 transition metals missed by 0.4 eV per atom on average, and a compound carries its elements' errors in proportion.", "The states at the Fermi level are averaged over about 0.1 eV.", "A label such as Mg1 counts that element's sites, in the structure's order.", "The formation energy is relative to hcp Mg, fcc Ir and fcc Au.", "Our list of phases has no other structure of this formula, so none was compared."], "values": {"formation_energy_eV_per_atom": -0.396, "energy_above_hull_meV_per_atom": 28, "cohesive_energy_eV_per_atom": 2.91, "band_gap_eV": 0.0, "states_at_fermi_level_per_eV_per_atom": 0.35, "unenhanced_sommerfeld_coefficient_mJ_per_K2_per_mol_of_atoms": 0.82, "density_g_per_cm3": 6.23, "volume_Å3_per_atom": 18.92, "magnetic_order": "none", "formation_energy_with_spin_orbit_eV_per_atom": -0.401, "band_gap_with_spin_orbit_eV": 0.0, "states_at_fermi_level_with_spin_orbit_per_eV_per_atom": 0.35, "dimensions_of_bonding": 3, "is_polar": false, "nearest_neighbours_Å": {"Mg–Ir": 2.66, "Mg–Au": 2.75}, "neighbours": {"Mg1": "1 Ir at 2.66 Å, 2 Au at 2.77 Å and 6 Mg at 2.97 to 3.09 Å", "Mg2": "1 Ir at 2.66 Å, 3 Au (1 at 2.75 and 2 at 2.90 Å) and 8 Mg at 3.00 to 3.34 Å", "Mg3": "3 Au (1 at 2.79 and 2 at 2.98 Å) and 8 Mg at 2.98 to 3.09 Å", "Mg4": "2 Ir at 2.76 Å, 2 Au at 2.78 and 3.40 Å and 8 Mg (7 at 2.97 to 3.11 and 1 at 3.57 Å)", "Ir": "8 Mg (4 at 2.66 and 4 at 2.76 Å) [distorted cube]", "Au": "10 Mg (9 at 2.75 to 2.98 and 1 at 3.40 Å)"}, "lowest_mixture_of_other_formulas": [{"formula": "Mg3Ir", "space_group": "P6_3cm", "share_of_atoms": 0.364, "formation_energy_eV_per_atom": -0.35, "structure_is_from": "the Materials Project"}, {"formula": "Mg3Au", "space_group": "P-3c1", "share_of_atoms": 0.364, "formation_energy_eV_per_atom": -0.434, "structure_is_from": "the Materials Project"}, {"formula": "Mg2Au", "space_group": "Pnma", "share_of_atoms": 0.273, "formation_energy_eV_per_atom": -0.512}], "energy_above_that_mixture_meV_per_atom": 28}, "structure": {"cell": {"a": 15.081, "b": 4.553, "c": 6.569, "beta": 112.65}, "sites": [["Mg", "4i", 0.1056, 0, 0.4304], ["Mg", "4i", 0.1622, 0, 0.9285], ["Mg", "4i", 0.3188, 0, 0.7502], ["Mg", "4i", 0.4778, 0, 0.2127], ["Ir", "2a", 0, 0, 0], ["Au", "4i", 0.3175, 0, 0.3243]], "relaxed_in": "r²SCAN", "before_relaxation": {"source": "a calculated one from the Alexandria database", "space_group": "C2/m", "cell": {"a": 15.17, "b": 4.574, "c": 6.689, "beta": 113.22}, "sites": [["Mg", "4i", 0.1046, 0, 0.4299], ["Mg", "4i", 0.1624, 0, 0.9276], ["Mg", "4i", 0.319, 0, 0.7497], ["Mg", "4i", 0.4773, 0, 0.2115], ["Ir", "2a", 0, 0, 0], ["Au", "4i", 0.3176, 0, 0.3256]]}}, "notes_on_the_results": {"notes": ["No lower state came from starting with parallel or opposed spins."]}, "run_times": {"relaxation_and_ground_state": ["The learned potential PET-MAD, first guess at the structure, which DFT may not use (11 atoms): 15 s on 4 vCPUs (AMD EPYC).", "r²SCAN single point, 5 runs (11 atoms): from 11 s (200 k-points, light settings) to 17 s (48 k-points, spin-polarised) on 4 vCPUs (AMD EPYC), summing to 72 s.", "r²SCAN single point, 7 runs: from 6 s (11 atoms, 160 k-points, spin-polarised, light settings) to 26 s (22 atoms, 120 k-points, spin-polarised, light settings) on 16 vCPUs (AMD EPYC), summing to 1.7 min.", "r²SCAN relaxation, 2 runs (11 atoms, 5 steps): 13 s (192 k-points) and 17 s (480 k-points) on 16 vCPUs (AMD EPYC).", "r²SCAN single point with band energies (11 atoms, 243 k-points, bands at 296 k-points): 12 s on 16 vCPUs (AMD EPYC).", "r²SCAN single point with density of states (11 atoms, 135 k-points, 1,080-point k-mesh for the density of states): 11 s on 16 vCPUs (AMD EPYC).", "r²SCAN+SOC single point with density of states (11 atoms, 135 k-points, 1,080-point k-mesh for the density of states): 41 s on 16 vCPUs (AMD EPYC).", "Together these used 58 vCPU-minutes."]}}